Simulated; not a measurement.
{"conductor": "NiAl (CsCl type)", "space_group": "Pm-3m (221)", "shape": "a free-standing wire along [100]", "atoms_in_the_bare_cut's_repeat": "Al8Ni8", "nominal_diameter_nm_at_r²SCAN's_lattice": 0.91, "series": ["The wires of NiAl (CsCl type) along [100]", "Conductors' bare wires of about 0.8 nm in diameter"], "about": "The ballistic conductance counts the channels that are open along the current, with the atoms at rest. It's the most that this perfect periodic structure could pass, with ideal contacts, and isn't a resistivity: a real line conducts far less once it's longer than a mean free path, and roughness can scatter its surface's states most.", "method": "Plane-wave PAW DFT in VASP, in r²SCAN, PBEsol and RPBE, at 450 eV, with the datasets Al and Ni, about 11 Å of vacuum and no dipole correction. The structure is r²SCAN's, and in PBEsol and RPBE it's scaled evenly to that method's own bulk volume, without being relaxed again. The self-consistent run, which gives the work function, has a Gaussian smearing of 0.06 eV, and k-points that span 60 Å or more. In its fixed potential we took the bands and their slopes at 66 k-points in r²SCAN, on a mesh that is 3 times as fine near the Fermi level. Our own script then continued each level linearly across its cell of that mesh, found the chemical potential at 300 K, and averaged the number of open channels over the electrons' energies. The bulk's values are calculated likewise, along the same direction. The nominal diameter and cross-section are those of a cylinder that holds the conductor's atoms at the bulk's mean volume for an atom. The excess energy is at 0 K, over as much of the bulk crystal as its atoms make. 1 fΩ m² is 10⁻¹⁵ Ω m², and one quantum is 77.5 µS.", "structure_found_by": "Of the round cuts of about this diameter through the crystal, we took the one that breaks the fewest bonds for its girth and keeps near the formula, by a count of bonds and not by DFT. It keeps r²SCAN's bulk lattice along its axis, in the shortest repeat. PBEsol relaxed all its atoms, both as cut and from a shaken start with no symmetry. The shaken one ended no lower, to within 6 meV, so r²SCAN then relaxed the other. Longer repeats and other packings weren't searched, so it needn't be the lowest form, and a real wire might reconstruct or break up. r²SCAN's relaxation has 0.1 eV of smearing, and k-points that span 40 Å or more. With those it also tried a start with parallel moments and one with mixed signs. The cell is 0.046 eV lower with moments, so it was relaxed again with them. r²SCAN's final run at that structure had a largest moment of 0.47 μB and a conductance along [100] of 1.06 per fΩ m². Another start ended in a different state, 5.4 meV higher, with a largest moment of 0.49 μB. We then relaxed the wire once more from that start, with k-points that span 150 Å and the final run's smearing, and with each stage taking the last one's density. On those k-points it ended 8 meV below the earlier structure, which wasn't relaxed again, and on the final run's it lay 11 meV below the first state. The results are all at this last structure, where the other methods start from its moments, and take a start from larger ones only if it ends over 3 meV lower. Another magnetic order may be lower still.", "tests": "Our sums gave free electrons' exact conductance within 1% in one, two and three dimensions, but they can miscount at a node or a small gap, usually upwards, unless the mesh there is very fine. Several metals' bulk conductances are within about 1% of those that a second code, our DFT code, gave by another method, and CoSi's and CuAl2's within 3%. A finer mesh moved most tested bulks' by at most about 1%. In six wires, of Cu, Ru, Mo, NiAl, CoSi and NbAs, a cutoff of 600 eV, 5 Å more vacuum or denser k-points in the self-consistent run moved r²SCAN's conductance by at most 1.3%, its excess energy by 0.2% and its work function by 0.09 eV (2%). Two other settings matter more. ", "lab_check": "The conductance hasn't been checked against measurements. The work functions missed our check, on 24 clean faces of ten elements, in films of 1.5 nm or more, against Derry, Kern and Worth's recommended values (as arXiv:1902.07811 quotes them). On average r²SCAN's were 0.28 eV (5.9%) off, PBEsol's 0.20 eV (4.2%) and RPBE's 0.41 eV (8.7%), mostly too low, where our mark was 5%. Their changes between faces were 38 to 43% off, against a mark of 35%, though about 89% had the right sign.", "doubts": ["Some of these results are doubtful; see the notes after them."], "results": {"r²SCAN": {"ballistic_conductance_along": {"[100]": {"in_quanta_of_2e2_over_h": 8.78, "per_area_of_the_cross_section_per_fOhm_m2": 1.04, "the_bulk's_per_fOhm_m2": 0.988, "over_the_bulk's": 1.05, "quanta_with_the_chemical_potential_shifted_by_eV": {"-0.2": 9.37, "-0.1": 9.73, "+0.1": 7.3, "+0.2": 7.56}, "percent_in_the_up_spin": 49, "conductivity_over_the_bulk's_if_all_states_had_one_lifetime": 0.739}}, "density_of_states_at_the_chemical_potential_per_eV_and_atom_of_the_conductor": 0.502, "the_bulk's_density_of_states": 0.391, "work_function_eV": 4.49, "excess_energy_eV_per_atom": 0.713, "excess_energy_per_nominal_surface_J_m2": 2.23, "moments_in_the_atoms'_spheres_muB": {"least": 0.0, "most": 0.51, "sum": 1.64}}, "PBEsol": {"lengths_scaled_by": 1.0003, "ballistic_conductance_along": {"[100]": {"in_quanta_of_2e2_over_h": 10.8, "per_area_of_the_cross_section_per_fOhm_m2": 1.28, "the_bulk's_per_fOhm_m2": 0.995, "over_the_bulk's": 1.29, "quanta_with_the_chemical_potential_shifted_by_eV": {"-0.2": 9.71, "-0.1": 10.7, "+0.1": 9.28, "+0.2": 8.78}, "conductivity_over_the_bulk's_if_all_states_had_one_lifetime": 0.743}}, "density_of_states_at_the_chemical_potential_per_eV_and_atom_of_the_conductor": 0.857, "the_bulk's_density_of_states": 0.401, "work_function_eV": 4.52, "excess_energy_eV_per_atom": 0.725, "excess_energy_per_nominal_surface_J_m2": 2.26, "moments_in_the_atoms'_spheres_muB": "none"}, "RPBE": {"lengths_scaled_by": 1.0186, "ballistic_conductance_along": {"[100]": {"in_quanta_of_2e2_over_h": 10.4, "per_area_of_the_cross_section_per_fOhm_m2": 1.19, "the_bulk's_per_fOhm_m2": 0.966, "over_the_bulk's": 1.23, "quanta_with_the_chemical_potential_shifted_by_eV": {"-0.2": 9.6, "-0.1": 10.6, "+0.1": 9.08, "+0.2": 8.61}, "conductivity_over_the_bulk's_if_all_states_had_one_lifetime": 0.718}}, "density_of_states_at_the_chemical_potential_per_eV_and_atom_of_the_conductor": 0.856, "the_bulk's_density_of_states": 0.425, "work_function_eV": 4.34, "excess_energy_eV_per_atom": 0.597, "excess_energy_per_nominal_surface_J_m2": 1.8, "moments_in_the_atoms'_spheres_muB": "none"}}, "agreement_on_the_conductance_per_area": {"[100]": {"range_across_methods_as_percent_of_their_mean": 21, "it_is": "above the bulk's in every method"}}, "inside_the_wire": {"about": "In r²SCAN. The shares of the conductance along [100] weigh each state by its projections on the atoms' spheres, which favour d orbitals.", "a_bond_joins_atoms_of_the_ideal_cut_within_A": 2.97, "percent_of_the_bulk's_bonds_lost": 27, "mean_change_in_a_bond's_length_percent": -1.2, "widest_distance_across_between_nuclei_A": 8.3, "percent_of_atoms_that_lost_a_bond": 75, "percent_of_the_conductance_on_those": 79}, "structure_in_r²SCAN": {"repeat_A": [[2.8616, 0.0, 0.0]], "currents'_directions": {"[100]": [1.0, 0.0, 0.0]}, "atoms_A": [["Ni", 0.0, 4.901, 7.121], ["Al", 1.431, 3.461, 8.486], ["Al", 1.431, 6.339, 8.488], ["Ni", 0.0, 4.899, 9.853], ["Al", 1.431, 3.361, 5.631], ["Al", 1.431, 6.44, 5.631], ["Ni", 0.0, 7.72, 7.097], ["Ni", 0.0, 2.08, 7.095], ["Ni", 0.0, 7.72, 9.879], ["Ni", 0.0, 2.08, 9.877], ["Al", 1.431, 3.36, 11.343], ["Al", 1.431, 6.438, 11.343], ["Ni", 0.0, 4.901, 4.501], ["Al", 1.431, 0.733, 8.486], ["Al", 1.431, 9.067, 8.488], ["Ni", 0.0, 4.899, 12.473]], "their_moments_muB": [0.23, 0.0, 0.0, 0.23, 0.0, 0.0, 0.04, 0.04, 0.04, 0.04, 0.0, 0.0, 0.51, 0.0, 0.0, 0.51]}, "notes_on_the_results": {"doubts": ["It has moments in r²SCAN, unlike the bulk in these runs. r²SCAN tends to overestimate a metal's moments, so they may be too large or spurious.", "The methods differ by over half on the largest moment, which is part of their spread.", "In r²SCAN two starts ended in different states of the spins, and this is the lowest that we found."]}, "run_times": ["r²SCAN relaxation of a bulk crystal, in VASP, 2 runs (2 atoms): 11 to 27 s each on 16 vCPUs (AMD EPYC).", "r²SCAN bands of a bulk crystal, in VASP (2 atoms): 209 s on 16 vCPUs (AMD EPYC).", "PBEsol relaxation of a bulk crystal, in VASP, 2 runs (2 atoms): 7 to 8 s each on 16 vCPUs (AMD EPYC).", "PBEsol bands of a bulk crystal, in VASP (2 atoms): 84 s on 16 vCPUs (AMD EPYC).", "RPBE relaxation of a bulk crystal, in VASP, 2 runs (2 atoms): 8 to 10 s each on 16 vCPUs (AMD EPYC).", "RPBE bands of a bulk crystal, in VASP (2 atoms): 85 s on 16 vCPUs (AMD EPYC).", "PBEsol relaxation of a wire, in VASP, 2 runs (16 atoms): 132 to 143 s each on 32 vCPUs (AMD EPYC).", "r²SCAN relaxation of a wire, in VASP, 2 runs (16 atoms): 132 to 324 s each on 32 vCPUs (AMD EPYC).", "r²SCAN single point of a wire, in VASP, 7 runs (16 atoms): 207 to 966 s each on 32 vCPUs (AMD EPYC, Intel Xeon).", "r²SCAN bands of a wire, in VASP (16 atoms): 881 s on 32 vCPUs (AMD EPYC).", "r²SCAN single point of a bulk crystal, in VASP (2 atoms): 51 s on 16 vCPUs (AMD EPYC).", "PBEsol bands of a wire, in VASP, 2 runs (16 atoms): 765 to 890 s each on 32 vCPUs (AMD EPYC, Intel Xeon).", "PBEsol single point of a wire, in VASP, 2 runs (16 atoms): 83 to 175 s each on 32 vCPUs (AMD EPYC, Intel Xeon).", "PBEsol single point of a bulk crystal, in VASP (2 atoms): 22 s on 16 vCPUs (AMD EPYC).", "RPBE bands of a wire, in VASP, 2 runs (16 atoms): 682 to 964 s each on 32 vCPUs (Intel Xeon).", "RPBE single point of a wire, in VASP, 2 runs (16 atoms): 176 to 187 s each on 32 vCPUs (AMD EPYC).", "RPBE single point of a bulk crystal, in VASP (2 atoms): 22 s on 16 vCPUs (AMD EPYC).", "r²SCAN relaxation and then bands of a wire, in VASP (16 atoms): 4,106 s on 32 vCPUs (Intel Xeon)."]}